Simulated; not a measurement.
{"formula": "EuZn2Si2", "space_group": "I4/mmm", "property": "relaxed structure and formation energy", "method": {"name": "r²SCAN", "program": "dft", "known_error": "On alloys and other crystals with few anions or none in our tests, it missed measured formation enthalpies by 0.05 eV per atom and volumes by 1.5% on average. Its competing phases and elements may have used one too. Put on one zero, their energies agreed within 0.13 meV per atom in nine of ten, but about one magnetic run in fifty ended in another state."}, "notes": ["A learned potential took the relaxation's first steps, and DFT finished it. No distortion of lower symmetry was looked for, except any that an order of spins or orbitals brings, so the crystal may be unstable against one.", "The hull is built from a list of measured and predicted phases of these elements, in the same method. Most of those were relaxed by a learned potential and then loosely by DFT, which in a few left the potential's cell as it was.", "The states at the Fermi level are averaged over about 0.1 eV.", "r²SCAN puts Eu's filled 4f levels too high, which narrows the gap of a compound of divalent Eu or closes it, and its volume can be 5% too small.", "r²SCAN can choose the wrong magnetic order in a metal."], "values": {"formation_energy_eV_per_atom": -0.416, "energy_above_hull_meV_per_atom": 0, "cohesive_energy_eV_per_atom": 3.31, "band_gap_eV": 0.0, "states_at_fermi_level_per_eV_per_atom": 0.21, "unenhanced_sommerfeld_coefficient_mJ_per_K2_per_mol_of_atoms": 0.48, "density_g_per_cm3": 6.19, "volume_Å3_per_atom": 18.18, "magnetic_order": "ferromagnetic", "kind_of_order_is_decided_in_this_method": true, "net_moment_μB_per_formula_unit": 6.93, "dimensions_of_bonding": 3, "is_polar": false, "nearest_neighbours_Å": {"Si–Si": 2.36, "Zn–Si": 2.51, "Eu–Si": 3.22}, "neighbours": {"Eu": "8 Si at 3.22 Å and 8 Zn at 3.30 Å", "Zn": "4 Si at 2.51 Å, 4 Zn at 3.00 Å and 4 Eu at 3.30 Å", "Si": "1 Si at 2.36 Å, 4 Zn at 2.51 Å and 4 Eu at 3.22 Å"}, "lowest_mixture_of_other_formulas": [{"formula": "Eu2Zn5Si3", "space_group": "P4mm", "share_of_atoms": 0.75, "formation_energy_eV_per_atom": -0.427, "structure_is_by_analogy": true}, {"formula": "Eu2ZnSi3", "space_group": "Fmmm", "share_of_atoms": 0.15, "formation_energy_eV_per_atom": -0.612, "structure_is_by_analogy": true}, {"formula": "Si", "share_of_atoms": 0.1}], "energy_above_that_mixture_meV_per_atom": -4}, "structure": {"cell": {"a": 4.236, "c": 10.128}, "sites": [["Eu", "2a", 0, 0, 0], ["Zn", "4d", 0, 0.5, 0.25], ["Si", "4e", 0, 0, 0.3835]], "relaxed_in": "r²SCAN", "before_relaxation": {"source": "a calculated one from the Materials Project", "space_group": "I4/mmm", "cell": {"a": 4.241, "c": 10.146}, "sites": [["Eu", "2a", 0, 0, 0], ["Zn", "4d", 0, 0.5, 0.25], ["Si", "4e", 0, 0, 0.3835]]}}, "notes_on_the_results": {"notes": ["The formation energy is relative to distorted bcc Eu (antiferromagnetic in r²SCAN), hcp Zn and diamond Si.", "Learned potentials relaxed some other structures of this formula and put them higher, and DFT didn't calculate them, so one may still be lower. The nearest are in space groups P2_1/m and P4/nmm, and are estimated to lie about 35 and 35 meV per atom higher.", "The relaxed crystal is itself among the listed phases, one from the Materials Project, and the Materials Project or the COD lists a sample in its space group.", "Its electrons could fill whole bands, but these overlap the next by at least 1.18 eV."]}, "run_times": {"relaxation_and_ground_state": ["r²SCAN single point, 6 runs (spin-polarised): from 9 s (5 atoms, 512 k-points, light settings) to 16 s (5 atoms, 972 k-points) on 4 vCPUs (AMD EPYC), summing to 72 s.", "r²SCAN single point, 3 runs (spin-polarised): from 6 s (20 atoms, 128 k-points, light settings) to 16 s (10 atoms, 576 k-points) on 16 vCPUs (AMD EPYC), summing to 30 s.", "r²SCAN relaxation (5 atoms, 400 k-points, spin-polarised, 5 steps): 10 s on 4 vCPUs (AMD EPYC).", "r²SCAN relaxation (5 atoms, 972 k-points, spin-polarised, 4 steps): 9 s on 16 vCPUs (AMD EPYC).", "r²SCAN single point with band energies (5 atoms, 1,152 k-points, bands at 210 k-points, spin-polarised): 10 s on 16 vCPUs (AMD EPYC).", "Together these used 19 vCPU-minutes."]}}